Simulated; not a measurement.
{"film": "amorphous In–Ga–Zn oxide (In:Ga:Zn = 1:2:1)", "defect": "one added H", "method": "Plane-wave PAW DFT in VASP 6.6.1, with the potentials In_d, Ga_d_GW, Zn, O and H, at 450 eV, in a periodic amorphous cell of about 72 metal atoms, made self-consistent at the one k-point (¼, ¼, ¼). Each run begins with a rough one in PBEsol, which in a charged cell gives a BRMIX warning, as it starts from neutral atoms. Every run is a single point at a structure that r²SCAN relaxed in our DFT code, in a cell that a learned potential had quenched. A defect's structure is a minimum from a search about one site. It needn't be the lowest there, nor its charge the stable one. The cell has one defect for about 100 O, and a uniform background cancels any charge. Its O are matched to the perfect film's by the least movement, which also names any vacant site, and a distance from the defect is from the nearest of that site and its H. r²SCAN and LAK are meta-GGAs, and HSE06 is a screened hybrid. A quadrupole coupling, as NMR sees it, is C_Q = eQV_zz/h, where V_zz is the largest principal value in size of the electric field gradient at the nucleus, with the atoms at rest and no spin. η is that tensor's asymmetry, from 0 to 1, and near 1 the sign of C_Q means little. Q is 2.85783 for ²H, −25.58 for ¹⁷O, 772 for ¹¹⁵In, 107 for ⁷¹Ga and 122 for ⁶⁷Zn, in mb (Pyykkö, Mol. Phys. 116, 1328, 2018), the last good to 8%. The cores are frozen, so their polarisation is left out. The atoms described are any H, any hydroxyl's O, the nearest metal to any H on metal and, where electrons are trapped, the nearby metal or pair of metals whose spheres gain most s electrons in r²SCAN. Beside an H, those must also match the metals that hold the electrons in our DFT code. If that leaves no O or no metal, the most changed one is added, which is that within 4 Å whose 1s level the defect moves most, up or down. In, Ga and Zn count as bonded to O within 2.65, 2.35 and 2.5 Å, and to H within 2.45, 2.2 and 2.25, and H to O within 1.3.", "film's_making": "The film is modelled by 8 cubic, periodic and stoichiometric cells of 171 atoms, with no surface and no hydrogen of their own. A learned potential cooled each from a melt, at 10 K/ps from 1,900 to 700 K, at no pressure. r²SCAN relaxed the cells to zero pressure, though a cube keeps a shear stress of about 1 GPa, and aged them: it put a vacancy (neutral, and +2) or a proton at each O, or a hydride beside each metal atom, relaxed, undid that and relaxed again, and kept any form that was over 0.04 eV lower with no O–O or metal–metal bond. A wider search can still find lower ones. A sputtered or ALD film isn't made so, and its structure may differ.", "known_errors": "Against PySCF's r²SCAN with all electrons in 11 small molecules, the gradients at In, Ga and Zn were on average 10 to 12% too small with the usual potentials, and 2 to 4% with semicore ones, which free the next s and p shells. With either they were about 4% too small at O, and 3% too large at H. In four cells of amorphous InGaZnO₄, semicore potentials raised In's by 10%, Ga's by 9% and Zn's by 4%. No value here is corrected for that. In five defects' cells with the usual potentials, a cutoff of 600 eV or four k-points moved an element's in r²SCAN by under 1% on average. No larger cell was tried, and no second code has repeated a film.", "lab_check": "Against seven measured couplings of Zn, Ga and O in crystalline oxides and hydroxides, r²SCAN's median miss was 20%, which misses our bar of 15%, LAK's 20% and HSE06's 18%. r²SCAN's were 20 to 26% too small at three Ga, 43% at the one Zn, and up to 17% too large at three O. With semicore potentials, which we tried afterwards, its median miss was 18%. We found none at In or H, or in a film.", "series": "Quadrupole couplings: added H atoms in amorphous In–Ga–Zn oxide (In:Ga:Zn = 1:2:1)", "cell": {"name": "cell 8, site 91", "atoms_with_no_defect": "In18 Ga36 Zn18 O99", "side_Å": 12.93, "film's_density_g/cm³": 5.66}, "charge": "+1", "hydrogen_is": "a hydroxyl", "atoms_within_4_Å_of_the_defect_or_described_below,_by_their_numbers_in_this_cell,_xyz_in_Å": "H 171: 0.00 0.00 0.00; O 103: 0.32 -0.72 0.58; O 91: 0.76 1.68 -1.12; O 94: -1.98 1.26 0.64; Ga 52: 0.72 -2.33 -0.34; In 15: 1.49 0.26 2.21; O 134: 0.80 2.27 1.68; O 167: 0.75 -1.87 -2.15; In 6: 2.56 0.79 -1.29; Zn 55: -0.54 1.64 -2.49; Ga 53: -1.07 2.05 2.09; Zn 69: -1.20 -1.28 2.62; O 114: -0.47 0.43 3.11; O 76: 3.12 0.33 0.74; Zn 56: 0.40 3.26 -0.08; O 97: -1.71 0.06 -2.88; O 110: -0.77 -3.37 -0.11; Ga 46: -3.37 0.08 1.06; O 125: 2.26 -2.97 0.41; Zn 63: -0.89 -1.66 -3.32; O 124: -0.34 -2.91 2.48; Ga 37: -2.54 2.93 -0.26", "nuclei": [{"nucleus": "²H of atom 171", "is": "a hydroxyl's H", "neighbours_(and_how_many_O_each_metal_has)": "nearest O at 0.975 and 2.15 Å; its O has Ga at 1.89 Å (4 O), In at 2.23 Å (6 O)", "C_Q_MHz": {"r²SCAN": 0.267, "LAK": 0.267, "HSE06": 0.268}, "η": {"r²SCAN": 0.08, "LAK": 0.09, "HSE06": 0.08}}, {"nucleus": "¹⁷O of atom 103", "is": "a hydroxyl's O", "neighbours_(and_how_many_O_each_metal_has)": "Ga at 1.89 Å (4 O), In at 2.23 Å (6 O); H at 0.975 Å", "from_the_defect_Å": 0.98, "in_the_perfect_film": "Ga at 1.82 Å (4 O), Zn at 2.03 Å (4 O), In at 2.11 Å (6 O)", "moved_from_there_Å": 0.16, "in_the_perfect_film_in_r²SCAN": {"C_Q_MHz": 4.28, "η": 0.78}, "C_Q_MHz": {"r²SCAN": -5.91, "LAK": -6.13, "HSE06": 5.99}, "η": {"r²SCAN": 0.98, "LAK": 0.88, "HSE06": 0.98}}, {"nucleus": "⁶⁷Zn of atom 69", "is": "the most changed metal within 4 Å", "neighbours": "O at 1.85, 1.86 and 1.92 Å; nearest metal Ga at 3.00 Å", "from_the_defect_Å": 3.15, "in_the_perfect_film": "O at 1.90, 1.91, 2.00 and 2.03 Å; nearest metal Ga at 2.89 Å", "moved_from_there_Å": 0.46, "in_the_perfect_film_in_r²SCAN": {"C_Q_MHz": 29.4, "η": 0.41}, "C_Q_MHz": {"r²SCAN": 54.0, "LAK": 54.9, "HSE06": 54.6}, "η": {"r²SCAN": 0.37, "LAK": 0.35, "HSE06": 0.4}}], "other_atoms_within_4_Å": {"columns": "the atom (and its neighbours), its distance from the defect in Å, C_Q in MHz in the perfect film in r²SCAN, the same here in r²SCAN, LAK and HSE06, and η here in r²SCAN", "rows": ["O 91 (InZn2) 2.15 5.72 4.78 4.42 4.96 0.64", "O 94 (Ga3) 2.43 4.52 3.99 3.70 4.13 0.39", "Ga 52 (4 O) 2.46 -9.9 10.8 10.9 11.2 0.80", "In 15 (6 O) 2.67 -88 93 93 100 0.28", "O 134 (In2GaZn) 2.93 -2.07 -2.10 -2.05 -2.19 0.63", "O 167 (Ga2Zn) 2.95 4.90 4.89 4.58 5.09 0.89", "In 6 (5 O) 2.97 -304 -291 -288 -309 0.88", "Zn 55 (4 O) 3.03 -22.9 -18.9 -19.2 -19.8 0.96", "Ga 53 (5 O) 3.12 9.2 -10.8 -11.1 -11.5 0.79", "O 114 (In2GaZn) 3.18 2.41 2.35 2.28 2.42 0.27", "O 76 (In3Zn) 3.23 -1.92 -1.68 -1.51 1.80 0.95", "Zn 56 (4 O) 3.29 31.0 28.7 29.3 28.9 0.18", "O 97 (InGaZn2) 3.35 -1.11 -0.90 -0.78 -0.96 0.21", "O 110 (Ga3) 3.45 4.76 4.78 4.39 4.99 0.30", "Ga 46 (4 O) 3.53 9.5 8.5 8.4 8.7 0.32", "O 125 (InGa2) 3.76 5.25 5.24 4.85 5.49 0.86", "Zn 63 (4 O) 3.82 -21.7 -22.4 -22.7 -23.1 0.73", "O 124 (Ga2Zn) 3.83 5.64 5.75 5.37 5.91 0.15", "Ga 37 (5 O) 3.89 11.7 14.3 14.4 14.8 0.17"]}, "run_times": ["r²SCAN ground state, with core levels and field gradients, in VASP, 2 runs (171 to 172 atoms): 720 to 1,209 s each on 16 vCPUs (Intel Xeon).", "LAK ground state, with core levels and field gradients, in VASP (172 atoms): 945 s on 16 vCPUs (AMD EPYC).", "HSE06 ground state, with core levels and field gradients, in VASP (172 atoms): 3,688 s on 16 vCPUs (AMD EPYC)."]}